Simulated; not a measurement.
{"film": "amorphous Ga–Zn oxide (Ga:Zn = 1:2)", "defect": "one added F", "series": "Added F atoms in amorphous Ga–Zn oxide (Ga:Zn = 1:2), from site to site", "method": "Plane-wave PAW DFT in our DFT code, at the one k-point (¼, ¼, ¼) and at the film's own fixed lattice. r²SCAN found the structures, with the middle of a smooth cutoff at 330 eV in the searches and then at 540 eV. HSE06, DD-PBE0 and HISS are single points at those structures, at 510 eV. DD-PBE0 has 1/ε∞ = 0.302 of exact exchange, by the film's calculated ε∞, and HISS is a double range-separated hybrid. An even number of electrons was relaxed without spin, and then tested for a lower magnetic state in r²SCAN, but not in the hybrids. \"HSE06, relaxed\" is no single point, but has each structure converged again in HSE06. At each charge DFT relaxed starting structures about the site. Where a first round of those gave a form of the wanted sort, with an even number of electrons, a learned potential proposed more. The lowest form of that sort was taken, which needn't be the lowest in the cell. Where hops were searched, it then settled, step by step, into any lower minimum that it reaches with its charge kept, either over less than 0.2 eV or, if that minimum is no hop away, by a way no higher than its lowest hop. The film wasn't annealed about it. Only the ion F⁻ was searched, between the film's atoms or in the place of an O that it pushes out. The first starts lay within about 3.5 Å of the chosen O, and were followed wherever they relaxed to. A formation energy has the Fermi level at the same method's conduction edge, counts F from ½F₂ at rest, and has Kumagai and Oba's correction for a charge's images. The edges are from a 2×2×2 mesh through Γ. Electrons that spread over more than a quarter of the atoms are the band's, and give no value. Atoms' charges and spins, lengths and harmonic wavenumbers are r²SCAN's, the last with all but the defect's own atoms held. A free energy adds the ideal gases, those atoms' modes and an O₂'s spin states, less the chosen O's three modes for each O of the film that those atoms include or replace, and no other change in the film's vibrations or edges. To see whether the glass itself had relaxed, each of r²SCAN's forms was undone and relaxed, which can miss a gain. A form one hop away wasn't, and may include one. It's the end of a hop that was recorded, and others may end lower. In, Ga and Zn count as bonded to O, F or N within 2.65, 2.35 and 2.5 Å, and to Cl within 0.35 more. Two anions are bonded within 2.1 Å, or 2.3 with Cl. A metal's count of O leaves out an added O₂. Its bond to O is broken or made if it passes that length by 0.15 Å on both sides. Coordinates are in Å from the middle of the defect's anions, or from the O that has most of a lone hole, as are a form's distances to the chosen site and to other forms. The film's change leaves out any atom that is added or taken out, with its bonds.", "film's_making": "The film is modelled by 7 cubic, periodic and stoichiometric cells of 156 atoms, with no surface and no hydrogen of their own. A learned potential cooled each from a melt, at 30 K/ps from 1,900 to 700 K, at no pressure. Most compositions were cooled more slowly, but those like this one then tend to crystallise. 1 more of this film's cells was dropped for beginning to crystallise. r²SCAN relaxed the cells to zero pressure, though a cube keeps a shear stress of about 1 GPa, and aged them: it put a vacancy (neutral, and +2) or a proton at each O, or a hydride beside each metal atom, relaxed, undid that and relaxed again, and kept any form that was over 0.04 eV lower with no O–O or metal–metal bond. A wider search can still find lower ones. A sputtered or ALD film isn't made so, and its structure may differ.", "known_errors": "At 30 sites of ten such defects in three compositions, r²SCAN's search was repeated with up to twice the starts and other random shakes. Of their 55 forms, 51 kept their energy within 0.05 eV. The other four differed by 0.3 to 0.5 eV (20 to 35% of r²SCAN's mean gap), two each way, so a search can miss a lower form. In cells four times as large, relaxed again in r²SCAN at the lower cutoff and with no new search, 55 formation energies moved by 0.13 eV, and 39 levels by 0.12 (root mean squares; both about 9% of that gap). Those of charged added O, of two holes and of two trapped electrons moved by up to 0.5. At the same structures, 16 r²SCAN levels differed in VASP by 0.04 eV, and 47 formation energies by 0.08 (root mean squares; 3 and 6% of that gap).", "lab_check": "No energy or level of this defect in an amorphous film was compared with a measurement, so those and their trends with composition are unchecked. In crystals, the enthalpies of making ZnF₂ and GaF₃ from their metals' oxides and F₂, with O₂ given off, were compared with measured ones, at 298 K and with r²SCAN's harmonic modes. HSE06's were 2.5% off (0.05 eV for each F; a root mean square), within our bar of 0.2 eV, r²SCAN's and DD-PBE0's 3%, and HISS's 6%. HSE06's gap of amorphous InGaZnO₄ is 21% under measured ones, and DD-PBE0's and HISS's are 8 to 9% over.", "cell": {"atoms": "Ga24 Zn48 O84", "side_Å": 12.56, "film's_density_g/cm³": 5.14}, "site": "cell 1, site 154, an O that was chosen at random, apart from its cell's others", "cell's_gap_eV": {"r²SCAN": 1.54, "HSE06": 2.8, "DD-PBE0": 4.03, "HISS": 3.71, "HSE06, relaxed": 2.83}, "calculated_static_permittivity_in_the_correction": 10.6, "charges": [{"charge": "−1", "starting_structures": "45", "it_is": "a fluoride ion", "its_anions": [{"atom": "F", "its_metals_(and_how_many_O_each_has)": "Zn at 1.98 Å (3 O), Zn at 2.09 Å (4 O), Zn at 2.13 Å (4 O)", "Bader_charge_e": -0.78}], "from_the_chosen_site_Å": 4.92, "film's_change": {"furthest_move": "O by 1.59 Å", "move_over_0.5_Å": "1 O and 1 Zn", "bonds_broken": "2 Zn–O", "bonds_made": "2 Zn–O"}, "atoms_within_3.5_Å_xyz": "F 0.00 0.00 0.00; Zn 0.45 -1.82 0.65; Zn -1.50 0.85 1.17; Zn -1.33 -0.50 -1.59; O -1.18 -2.34 -0.36; O 1.87 1.58 -1.05; O -2.66 -0.14 -0.09; O -0.45 2.36 1.67; O 0.06 -0.47 -2.96; O 1.27 -1.53 2.36; Zn 1.74 0.47 -2.56; O 3.20 -0.64 0.28; O -1.31 0.18 3.07; Ga -2.84 -1.95 0.35", "its_own_atoms'_wavenumbers_cm⁻¹": [359, 301, 232], "formation_energy_eV": {"r²SCAN": -3.53, "HSE06": -3.57, "DD-PBE0": -4.16, "HISS": -4.16, "HSE06, relaxed": -3.58}, "of_which_the_images'_correction_in_r²SCAN_eV": 0.13, "to_add_for_a_free_energy_eV": {"against": "1 bar of F₂", "100 °C": 0.33}}], "notes": ["At charge −1, the film doesn't go back once the defect is undone, but in r²SCAN stays 0.15 eV over where it began."], "note_on_the_runs": "A run of rough relaxations has up to four, with the time of all and the steps of the longest.", "run_times": ["rough r²SCAN relaxations of a search, in our DFT code, 13 runs (156 to 157 atoms): 84 to 1,005 s each on 4 vCPUs (AMD EPYC, Intel Xeon).", "relaxations with a learned potential, and not DFT (157 atoms): 3 s on one shared H100.", "r²SCAN relaxation and single point, in our DFT code, 2 runs (156 to 157 atoms): 324 to 496 s each on 8 vCPUs (Intel Xeon).", "single points in HSE06, DD-PBE0, HISS, with the search for lower states, in our DFT code (157 atoms): 43 s on one H100.", "HSE06 relaxation and single point, in our DFT code (157 atoms): 22 s on one H100.", "r²SCAN force constants by finite differences, in our DFT code, 2 runs (156 to 157 atoms): 285 to 362 s each on 8 vCPUs (AMD EPYC 9755, Intel Xeon).", "the molecule F₂ in each method, with its modes, in our DFT code (2 atoms): 195 s on 8 vCPUs (AMD EPYC).", "rough r²SCAN relaxations of a search, in our DFT code (156 atoms): 7 s on one H200.", "r²SCAN relaxation and single point, in our DFT code (156 atoms): 11 s on one H200.", "single points in HSE06, DD-PBE0, HISS, with the search for lower states, in our DFT code (156 atoms): 33 s on one H200.", "HSE06 relaxation and single point, in our DFT code (156 atoms): 18 s on one H200.", "single points in r²SCAN, HSE06, DD-PBE0, HISS, with the search for lower states, in our DFT code (156 atoms): 92 s on one H200.", "single points in HSE06, with the search for lower states, in our DFT code (156 atoms): 30 s on one H200."]}